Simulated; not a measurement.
{"series": "on GaN(10-10), with one NH₂ on each top Ga and one H on each top N: HY replaces a surface NH₂ with Y, releasing NH₃", "what_changes": "the molecule HY", "about": "These values are gathered from the members' own records, and the series may have further members that aren't given here. A pair of members is compared in the methods that have both. The methods disagree on it if two put it in opposite orders, each by more than any stated margin, and it's otherwise too close to tell if one is within that margin. Signs are counted likewise. A percentage is null where the mean size is within the margin. Agreement between methods doesn't show that they're right.", "quantities": [{"quantity": "the barrier from the lowest earlier minimum on the surface to the saddle, in eV", "methods_and_checks": ["Plane-wave PAW DFT on slabs in VASP 6.6.1, with no zero-point terms. A learned potential proposed the structures, r²SCAN+rVV10 converged them, and any other method is a single point on those. This sort of step hasn't been checked against measurements. Where 17 of our saddles' energies from the gas were set against experiments, mostly for small molecules on silicon and metals, r²SCAN+rVV10 was off by 0.38 eV on average (70% of their mean size), and too low in 16. On the same structures the error was 0.30 eV (55%) in rev-vdW-DF2, 0.28 eV (51%) in RPBE. These checks, and any counts of repeated searches, are from calculations in our DFT code, another code. On our DFT code's structures for 81 cases, VASP's barriers and energies differed from that code's by a mean 0.016 eV in r²SCAN+rVV10 (1.4% of their mean size), by 0.009 eV or less in HSE06-D3(BJ) and RPBE (under 1%), and by 0.031 eV in rev-vdW-DF2 (3%). In the 38 quickest of 64 cases that were repeated whole, r²SCAN+rVV10's values differed by a median 0.013 eV (1%). But three of those searches ended with another path or site, and had values up to fourfold, or 1.5 eV, apart. RPBE has no dispersion term, so can put a state that dispersion binds, as it does a large adsorbed molecule, far too high. The methods' agreement is therefore also counted without it."], "members": [{"member": "HCOOH", "note": "Only a later part of the step has a saddle."}, {"member": "H₂O", "note": "Its own record lists a doubt.", "r²SCAN+rVV10": 1.07, "HSE06-D3(BJ)": 1.17, "rev-vdW-DF2": 1.07, "RPBE": 1.28}, {"member": "H₂O₂", "note": "Its own record lists a doubt.", "r²SCAN+rVV10": 0.77, "HSE06-D3(BJ)": 0.92, "rev-vdW-DF2": 0.8, "RPBE": 1.0}, {"member": "MeOH", "r²SCAN+rVV10": 0.97, "HSE06-D3(BJ)": 1.04, "rev-vdW-DF2": 0.95, "RPBE": 1.2}], "agreement": {"margin": 0.03, "all methods but RPBE": {"on_each_member's_sign": {"agree": 3, "disagree": 0}, "on_each_pair's_order": {"agree": 3, "disagree": 0}}, "all methods": {"on_each_member's_sign": {"agree": 3, "disagree": 0}, "on_each_pair's_order": {"agree": 3, "disagree": 0}}, "HSE06-D3(BJ) against r²SCAN+rVV10": {"on_each_member's_sign": {"agree": 3, "disagree": 0}, "on_each_pair's_order": {"agree": 3, "disagree": 0}, "mean_difference": 0.107, "mean_absolute_difference_as_percent_of_the_mean_size": 11.4, "mean_absolute_difference_in_changes_between_members_as_percent_of_their_mean_size": 26.7}, "rev-vdW-DF2 against r²SCAN+rVV10": {"on_each_member's_sign": {"agree": 3, "disagree": 0}, "on_each_pair's_order": {"agree": 3, "disagree": 0}, "mean_difference": 0.00333, "mean_absolute_difference_as_percent_of_the_mean_size": 1.8, "mean_absolute_difference_in_changes_between_members_as_percent_of_their_mean_size": 16.7}, "RPBE against r²SCAN+rVV10": {"on_each_member's_sign": {"agree": 3, "disagree": 0}, "on_each_pair's_order": {"agree": 3, "disagree": 0}, "mean_difference": 0.223, "mean_absolute_difference_as_percent_of_the_mean_size": 23.8, "mean_absolute_difference_in_changes_between_members_as_percent_of_their_mean_size": 6.7}}}, {"quantity": "the largest rise on the whole way from the reactants to the products, any desorption included, in eV", "methods_and_checks": ["Plane-wave PAW DFT on slabs in VASP 6.6.1, with no zero-point terms. A learned potential proposed the structures, r²SCAN+rVV10 converged them, and any other method is a single point on those. This sort of step hasn't been checked against measurements. Where 17 of our saddles' energies from the gas were set against experiments, mostly for small molecules on silicon and metals, r²SCAN+rVV10 was off by 0.38 eV on average (70% of their mean size), and too low in 16. On the same structures the error was 0.30 eV (55%) in rev-vdW-DF2, 0.28 eV (51%) in RPBE. These checks, and any counts of repeated searches, are from calculations in our DFT code, another code. On our DFT code's structures for 81 cases, VASP's barriers and energies differed from that code's by a mean 0.016 eV in r²SCAN+rVV10 (1.4% of their mean size), by 0.009 eV or less in HSE06-D3(BJ) and RPBE (under 1%), and by 0.031 eV in rev-vdW-DF2 (3%). In the 38 quickest of 64 cases that were repeated whole, r²SCAN+rVV10's values differed by a median 0.013 eV (1%). But three of those searches ended with another path or site, and had values up to fourfold, or 1.5 eV, apart. RPBE has no dispersion term, so can put a state that dispersion binds, as it does a large adsorbed molecule, far too high. The methods' agreement is therefore also counted without it."], "members": [{"member": "HCOOH", "note": "Only a later part of the step has a saddle."}, {"member": "H₂O", "note": "Its own record lists a doubt.", "r²SCAN+rVV10": 1.07, "HSE06-D3(BJ)": 1.17, "rev-vdW-DF2": 1.07, "RPBE": 1.28}, {"member": "H₂O₂", "note": "Its own record lists a doubt.", "r²SCAN+rVV10": 0.77, "HSE06-D3(BJ)": 0.92, "rev-vdW-DF2": 0.8, "RPBE": 1.0}, {"member": "MeOH", "r²SCAN+rVV10": 0.97, "HSE06-D3(BJ)": 1.04, "rev-vdW-DF2": 0.95, "RPBE": 1.2}], "agreement": {"margin": 0.03, "all methods but RPBE": {"on_each_member's_sign": {"agree": 3, "disagree": 0}, "on_each_pair's_order": {"agree": 3, "disagree": 0}}, "all methods": {"on_each_member's_sign": {"agree": 3, "disagree": 0}, "on_each_pair's_order": {"agree": 3, "disagree": 0}}, "HSE06-D3(BJ) against r²SCAN+rVV10": {"on_each_member's_sign": {"agree": 3, "disagree": 0}, "on_each_pair's_order": {"agree": 3, "disagree": 0}, "mean_difference": 0.107, "mean_absolute_difference_as_percent_of_the_mean_size": 11.4, "mean_absolute_difference_in_changes_between_members_as_percent_of_their_mean_size": 26.7}, "rev-vdW-DF2 against r²SCAN+rVV10": {"on_each_member's_sign": {"agree": 3, "disagree": 0}, "on_each_pair's_order": {"agree": 3, "disagree": 0}, "mean_difference": 0.00333, "mean_absolute_difference_as_percent_of_the_mean_size": 1.8, "mean_absolute_difference_in_changes_between_members_as_percent_of_their_mean_size": 16.7}, "RPBE against r²SCAN+rVV10": {"on_each_member's_sign": {"agree": 3, "disagree": 0}, "on_each_pair's_order": {"agree": 3, "disagree": 0}, "mean_difference": 0.223, "mean_absolute_difference_as_percent_of_the_mean_size": 23.8, "mean_absolute_difference_in_changes_between_members_as_percent_of_their_mean_size": 6.7}}}, {"quantity": "the saddle's energy from the gas, in eV", "methods_and_checks": ["Plane-wave PAW DFT on slabs in VASP 6.6.1, with no zero-point terms. A learned potential proposed the structures, r²SCAN+rVV10 converged them, and any other method is a single point on those. This sort of step hasn't been checked against measurements. Where 17 of our saddles' energies from the gas were set against experiments, mostly for small molecules on silicon and metals, r²SCAN+rVV10 was off by 0.38 eV on average (70% of their mean size), and too low in 16. On the same structures the error was 0.30 eV (55%) in rev-vdW-DF2, 0.28 eV (51%) in RPBE. These checks, and any counts of repeated searches, are from calculations in our DFT code, another code. On our DFT code's structures for 81 cases, VASP's barriers and energies differed from that code's by a mean 0.016 eV in r²SCAN+rVV10 (1.4% of their mean size), by 0.009 eV or less in HSE06-D3(BJ) and RPBE (under 1%), and by 0.031 eV in rev-vdW-DF2 (3%). In the 38 quickest of 64 cases that were repeated whole, r²SCAN+rVV10's values differed by a median 0.013 eV (1%). But three of those searches ended with another path or site, and had values up to fourfold, or 1.5 eV, apart. RPBE has no dispersion term, so can put a state that dispersion binds, as it does a large adsorbed molecule, far too high. The methods' agreement is therefore also counted without it."], "members": [{"member": "HCOOH", "note": "Only a later part of the step has a saddle."}, {"member": "H₂O", "note": "Its own record lists a doubt.", "r²SCAN+rVV10": 0.48, "HSE06-D3(BJ)": 0.62, "rev-vdW-DF2": 0.57, "RPBE": 1.14}, {"member": "H₂O₂", "note": "Its own record lists a doubt.", "r²SCAN+rVV10": -0.14, "HSE06-D3(BJ)": 0.08, "rev-vdW-DF2": -0.02, "RPBE": 0.75}, {"member": "MeOH", "r²SCAN+rVV10": 0.29, "HSE06-D3(BJ)": 0.4, "rev-vdW-DF2": 0.34, "RPBE": 1.09}], "agreement": {"margin": 0.03, "all methods but RPBE": {"on_each_member's_sign": {"agree": 2, "disagree": 1}, "on_each_pair's_order": {"agree": 3, "disagree": 0}}, "all methods": {"on_each_member's_sign": {"agree": 2, "disagree": 1}, "on_each_pair's_order": {"agree": 3, "disagree": 0}}, "HSE06-D3(BJ) against r²SCAN+rVV10": {"on_each_member's_sign": {"agree": 2, "disagree": 1}, "on_each_pair's_order": {"agree": 3, "disagree": 0}, "mean_difference": 0.157, "mean_absolute_difference_as_percent_of_the_mean_size": 51.6, "mean_absolute_difference_in_changes_between_members_as_percent_of_their_mean_size": 17.7}, "rev-vdW-DF2 against r²SCAN+rVV10": {"on_each_member's_sign": {"agree": 2, "disagree": 0, "too_close_to_tell": 1}, "on_each_pair's_order": {"agree": 3, "disagree": 0}, "mean_difference": 0.0867, "mean_absolute_difference_as_percent_of_the_mean_size": 28.6, "mean_absolute_difference_in_changes_between_members_as_percent_of_their_mean_size": 11.3}, "RPBE against r²SCAN+rVV10": {"on_each_member's_sign": {"agree": 2, "disagree": 1}, "on_each_pair's_order": {"agree": 3, "disagree": 0}, "mean_difference": 0.783, "mean_absolute_difference_as_percent_of_the_mean_size": 258.2, "mean_absolute_difference_in_changes_between_members_as_percent_of_their_mean_size": 37.1}}}, {"quantity": "the adsorption energy, in eV", "methods_and_checks": ["Plane-wave PAW DFT on slabs in VASP 6.6.1, with no zero-point terms. A learned potential proposed the structures, r²SCAN+rVV10 converged them, and any other method is a single point on those. This sort of step hasn't been checked against measurements. Where 17 of our saddles' energies from the gas were set against experiments, mostly for small molecules on silicon and metals, r²SCAN+rVV10 was off by 0.38 eV on average (70% of their mean size), and too low in 16. On the same structures the error was 0.30 eV (55%) in rev-vdW-DF2, 0.28 eV (51%) in RPBE. These checks, and any counts of repeated searches, are from calculations in our DFT code, another code. On our DFT code's structures for 81 cases, VASP's barriers and energies differed from that code's by a mean 0.016 eV in r²SCAN+rVV10 (1.4% of their mean size), by 0.009 eV or less in HSE06-D3(BJ) and RPBE (under 1%), and by 0.031 eV in rev-vdW-DF2 (3%). In the 38 quickest of 64 cases that were repeated whole, r²SCAN+rVV10's values differed by a median 0.013 eV (1%). But three of those searches ended with another path or site, and had values up to fourfold, or 1.5 eV, apart. RPBE has no dispersion term, so can put a state that dispersion binds, as it does a large adsorbed molecule, far too high. The methods' agreement is therefore also counted without it."], "members": [{"member": "HCOOH", "note": "Its own record lists a doubt. Its path starts with one bond already parted, for which no saddle was located. Its barrier is out of a deeper well, in which a bond has already changed.", "r²SCAN+rVV10": -0.53, "HSE06-D3(BJ)": -0.48, "rev-vdW-DF2": -0.42, "RPBE": 0.1}, {"member": "H₂O", "note": "Its own record lists a doubt.", "r²SCAN+rVV10": -0.59, "HSE06-D3(BJ)": -0.55, "rev-vdW-DF2": -0.5, "RPBE": -0.14}, {"member": "H₂O₂", "note": "Its own record lists a doubt.", "r²SCAN+rVV10": -0.91, "HSE06-D3(BJ)": -0.84, "rev-vdW-DF2": -0.82, "RPBE": -0.25}, {"member": "MeOH", "r²SCAN+rVV10": -0.69, "HSE06-D3(BJ)": -0.65, "rev-vdW-DF2": -0.61, "RPBE": -0.11}], "agreement": {"margin": 0.03, "all methods but RPBE": {"on_each_member's_sign": {"agree": 4, "disagree": 0}, "on_each_pair's_order": {"agree": 6, "disagree": 0}}, "all methods": {"on_each_member's_sign": {"agree": 3, "disagree": 1}, "on_each_pair's_order": {"agree": 5, "disagree": 0, "too_close_to_tell": 1}}, "HSE06-D3(BJ) against r²SCAN+rVV10": {"on_each_member's_sign": {"agree": 4, "disagree": 0}, "on_each_pair's_order": {"agree": 6, "disagree": 0}, "mean_difference": 0.05, "mean_absolute_difference_as_percent_of_the_mean_size": 7.4, "mean_absolute_difference_in_changes_between_members_as_percent_of_their_mean_size": 8.1}, "rev-vdW-DF2 against r²SCAN+rVV10": {"on_each_member's_sign": {"agree": 4, "disagree": 0}, "on_each_pair's_order": {"agree": 6, "disagree": 0}, "mean_difference": 0.0925, "mean_absolute_difference_as_percent_of_the_mean_size": 13.6, "mean_absolute_difference_in_changes_between_members_as_percent_of_their_mean_size": 7.3}, "RPBE against r²SCAN+rVV10": {"on_each_member's_sign": {"agree": 3, "disagree": 1}, "on_each_pair's_order": {"agree": 5, "disagree": 0, "too_close_to_tell": 1}, "mean_difference": 0.58, "mean_absolute_difference_as_percent_of_the_mean_size": 85.3, "mean_absolute_difference_in_changes_between_members_as_percent_of_their_mean_size": 54.8}}}, {"quantity": "the reaction energy, in eV", "methods_and_checks": ["Plane-wave PAW DFT on slabs in VASP 6.6.1, with no zero-point terms. A learned potential proposed the structures, r²SCAN+rVV10 converged them, and any other method is a single point on those. This sort of step hasn't been checked against measurements. Where 17 of our saddles' energies from the gas were set against experiments, mostly for small molecules on silicon and metals, r²SCAN+rVV10 was off by 0.38 eV on average (70% of their mean size), and too low in 16. On the same structures the error was 0.30 eV (55%) in rev-vdW-DF2, 0.28 eV (51%) in RPBE. These checks, and any counts of repeated searches, are from calculations in our DFT code, another code. On our DFT code's structures for 81 cases, VASP's barriers and energies differed from that code's by a mean 0.016 eV in r²SCAN+rVV10 (1.4% of their mean size), by 0.009 eV or less in HSE06-D3(BJ) and RPBE (under 1%), and by 0.031 eV in rev-vdW-DF2 (3%). In the 38 quickest of 64 cases that were repeated whole, r²SCAN+rVV10's values differed by a median 0.013 eV (1%). But three of those searches ended with another path or site, and had values up to fourfold, or 1.5 eV, apart. RPBE has no dispersion term, so can put a state that dispersion binds, as it does a large adsorbed molecule, far too high. The methods' agreement is therefore also counted without it."], "members": [{"member": "HCOOH", "note": "Its own record lists a doubt. Its barrier is out of a deeper well, in which a bond has already changed.", "r²SCAN+rVV10": -0.78, "HSE06-D3(BJ)": -0.71, "rev-vdW-DF2": -0.7, "RPBE": -0.48}, {"member": "H₂O", "note": "Its own record lists a doubt.", "r²SCAN+rVV10": -0.48, "HSE06-D3(BJ)": -0.41, "rev-vdW-DF2": -0.45, "RPBE": -0.53}, {"member": "H₂O₂", "note": "Its own record lists a doubt.", "r²SCAN+rVV10": -0.81, "HSE06-D3(BJ)": -0.69, "rev-vdW-DF2": -0.78, "RPBE": -0.65}, {"member": "MeOH", "r²SCAN+rVV10": -0.47, "HSE06-D3(BJ)": -0.41, "rev-vdW-DF2": -0.44, "RPBE": -0.28}], "agreement": {"margin": 0.03, "all methods but RPBE": {"on_each_member's_sign": {"agree": 4, "disagree": 0}, "on_each_pair's_order": {"agree": 4, "disagree": 0, "too_close_to_tell": 2}}, "all methods": {"on_each_member's_sign": {"agree": 4, "disagree": 0}, "on_each_pair's_order": {"agree": 3, "disagree": 1, "too_close_to_tell": 2}}, "HSE06-D3(BJ) against r²SCAN+rVV10": {"on_each_member's_sign": {"agree": 4, "disagree": 0}, "on_each_pair's_order": {"agree": 4, "disagree": 0, "too_close_to_tell": 2}, "mean_difference": 0.08, "mean_absolute_difference_as_percent_of_the_mean_size": 12.6, "mean_absolute_difference_in_changes_between_members_as_percent_of_their_mean_size": 13.6}, "rev-vdW-DF2 against r²SCAN+rVV10": {"on_each_member's_sign": {"agree": 4, "disagree": 0}, "on_each_pair's_order": {"agree": 4, "disagree": 0, "too_close_to_tell": 2}, "mean_difference": 0.0425, "mean_absolute_difference_as_percent_of_the_mean_size": 6.7, "mean_absolute_difference_in_changes_between_members_as_percent_of_their_mean_size": 11.4}, "RPBE against r²SCAN+rVV10": {"on_each_member's_sign": {"agree": 4, "disagree": 0}, "on_each_pair's_order": {"agree": 3, "disagree": 1, "too_close_to_tell": 2}, "mean_difference": 0.15, "mean_absolute_difference_as_percent_of_the_mean_size": 27.6, "mean_absolute_difference_in_changes_between_members_as_percent_of_their_mean_size": 81.8}}}]}